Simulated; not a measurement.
{"formula": "C14H17FO4", "space_group": "P-1", "property": "orbital make-up of the electronic states", "method": {"name": "r²SCAN+rVV10, with Löwdin's projections of the states", "program": "our DFT code", "known_error": "In our tests on 61 crystals, our DFT code and VASP agreed within 0.05 eV on a centre and 1 point on a share nine times in ten, but another choice of orbitals often changes a share by 10 to 60% of itself, and typically moves a centre by 0.1 eV, or by 0.3 for an early metal's d and 0.7 for a metal's p."}, "notes": ["Our DFT code projects the states on free atoms' orbitals, made orthogonal by Löwdin's method, and our own script averages over energy, so counts and shares are approximate.", "A shell's centre is the mean energy of the middle 80% of its filled states, over all its element's atoms, and its marks are the means around their 10% and 90% points. Its count includes its share of the bonds, so a formally empty shell has one too.", "Energies are from the valence-band top, and states are counted down to −12 eV. A shell may have gaps between its marks, so its centre is a mean and needn't be a level. Weight in a distant band can pull a mark far out, and the centre too.", "The shares of the highest filled and the lowest empty state are means over any states that are degenerate with them. Those within 0.3 eV can differ, since a flatter band nearby can outweigh that state.", "The rest of the states lies in shells that aren't named, such as most elements' outer s, or in no orbital, as between the atoms.", "The remaining notes are on the crystal's structure and ground state.", "In a crystal of molecules, the gap in r²SCAN+rVV10 was typically 35 to 45% narrower than by G₀W₀ in our tests."], "caution": "Some of these results are doubtful; see the notes after them.", "structure": {"cell": {"a": 7.084, "b": 7.798, "c": 11.633, "alpha": 88.36, "beta": 77.19, "gamma": 73.85}, "sites": [["C", "2i", 0.038, 0.2279, 0.2914], ["C", "2i", 0.0387, 0.5884, 0.7127], ["C", "2i", 0.0752, 0.8763, 0.7373], ["C", "2i", 0.1574, 0.1681, 0.9877], ["C", "2i", 0.221, 0.5088, 0.7452], ["C", "2i", 0.2533, 0.8073, 0.7731], ["C", "2i", 0.2732, 0.2601, 0.5355], ["C", "2i", 0.2875, 0.2916, 0.9675], ["C", "2i", 0.302, 0.3088, 0.7456], ["C", "2i", 0.3221, 0.6219, 0.7802], ["C", "2i", 0.3907, 0.7347, 0.4339], ["C", "2i", 0.4132, 0.2199, 0.6216], ["C", "2i", 0.4265, 0.6255, 0.1679], ["C", "2i", 0.4262, 0.2604, 0.8408], ["H", "2i", 0.0466, 0.4972, 0.3091], ["H", "2i", 0.0925, 0.8645, 0.0271], ["H", "2i", 0.1808, 0.166, 0.3143], ["H", "2i", 0.1334, 0.2239, 0.5692], ["H", "2i", 0.1724, 0.2552, 0.7714], ["H", "2i", 0.1948, 0.4302, 0.9797], ["H", "2i", 0.2344, 0.4013, 0.5142], ["H", "2i", 0.2671, 0.8044, 0.3932], ["H", "2i", 0.3069, 0.6682, 0.2467], ["H", "2i", 0.3503, 0.1833, 0.4532], ["H", "2i", 0.3368, 0.8922, 0.7979], ["H", "2i", 0.3452, 0.7744, 0.5274], ["H", "2i", 0.3592, 0.6438, 0.091], ["H", "2i", 0.3838, 0.2647, 0.0313], ["H", "2i", 0.3833, 0.9545, 0.1174], ["H", "2i", 0.4095, 0.5909, 0.4281], ["H", "2i", 0.4495, 0.0761, 0.6354], ["O", "2i", 0.0207, 0.7684, 0.0363], ["O", "2i", 0.2158, 0.0133, 0.0198], ["O", "2i", 0.4617, 0.9207, 0.178], ["O", "2i", 0.4842, 0.5632, 0.8299], ["F", "2i", 0.0043, 0.0561, 0.7332]], "relaxed_in": "r²SCAN+rVV10", "starting_structure": "a measured one from the Crystallography Open Database"}, "values": {"filled_shells": {"C 2p": {"electrons_per_atom": 2.7, "centre_eV": -4.89, "lower_mark_eV": -9.0, "upper_mark_eV": -1.4}, "H 1s": {"electrons_per_atom": 0.7, "centre_eV": -5.35, "lower_mark_eV": -10.3, "upper_mark_eV": -2.3}, "O 2p": {"electrons_per_atom": 4.6, "centre_eV": -4.7, "lower_mark_eV": -9.2, "upper_mark_eV": -1.5}, "F 2p": {"electrons_per_atom": 5.2, "centre_eV": -5.91, "lower_mark_eV": -9.1, "upper_mark_eV": -3.1}}, "shares_within_0.3_eV_of_the_valence_band_top_percent": {"C 2p": 71, "O 2p": 23, "H 1s": 3, "F 2p": 2, "the rest": 1}, "shares_within_0.3_eV_of_the_conduction_band_bottom_percent": {"C 2p": 58, "O 2p": 29, "H 1s": 4, "the rest": 9}, "shares_of_the_highest_filled_state_percent": {"C 2p": 69, "O 2p": 25, "H 1s": 3, "F 2p": 2, "the rest": 1}, "shares_of_the_lowest_empty_state_percent": {"C 2p": 57, "O 2p": 28, "H 1s": 6, "the rest": 10}}, "ground_state": {"method": "r²SCAN+rVV10", "program": "our DFT code", "energy_above_hull_meV_per_atom": 171, "magnetic_order": "none"}, "notes_on_the_results": {"notes": ["What a shell has below the lowest energy that is counted, as in the 2s bands of N, O and F, is left out, so its count can be short. That limit may run through a band here, so the marks and centres of H 1s may depend on it.", "The remaining notes are on the crystal's structure and ground state.", "Its volume ends 7% smaller than in the measured structure from which it began. The calculation leaves out thermal and zero-point expansion."]}, "run_times": {"this_property": ["Our DFT code, r²SCAN+rVV10 single point with density of states (72 atoms, 48 k-points, 360-point k-mesh for the density of states): 4.5 min on 16 vCPUs (Intel Xeon)."]}}